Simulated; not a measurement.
{"formula": "La2YFeSn", "space_group": "P4/mmm", "property": "relaxed structure and formation energy", "method": {"name": "r²SCAN", "program": "dft", "known_error": "On magnetic metals in our tests, it missed measured formation enthalpies by 0.08 eV per atom and volumes by 2% on average. Its competing phases and elements may have used any of our builds. Put on one zero, their energies agreed within 0.13 meV per atom in nine of ten, but about one magnetic run in fifty ended in another state."}, "notes": ["A learned potential took the relaxation's first steps, and DFT finished it. No distortion of lower symmetry was looked for, except any that an order of spins or orbitals brings, so the crystal may be unstable against one.", "The values with spin–orbit coupling rest on a further run, with no atom moved and the spins started along c. All the others leave it out.", "The hull is built from a list of measured and predicted phases of these elements, in the same method. Most of those were relaxed by a learned potential and then loosely by DFT, which in a few left the potential's cell as it was.", "In our tests the cohesive energies of 22 transition metals missed by 0.4 eV per atom on average, and a compound carries its elements' errors in proportion.", "The states at the Fermi level are averaged over about 0.1 eV.", "Our list of phases has no other structure of this formula, so none was compared.", "r²SCAN puts the magnetic metals Cr, Fe and Co too low in energy beside many of their compounds, so one that has been made can seem unstable, most of all where that element is among its competing phases. In our tests, the formation energies of CoSb, Co₂P, Zr₂Co, HfCo₂, FeGe, FeSi and Cr₃Si lay about 0.1 to 0.2 eV per atom above measured ones, but those of Pt's alloys with Cr or Fe (CrPt₃, FePt, FePt₃ and Fe₃Pt) lay about as far below. r²SCAN puts grey tin, the reference for Sn, about 0.1 eV per atom too far below white tin, the metal (against the real difference in Mehl et al., arXiv:2010.07168). So a metal's formation energy can be about 0.1 eV too high for each Sn atom, as our fit to measured intermetallics also finds, with a wide scatter. That changes its energy above the hull only where elemental Sn is a competing phase."], "caution": "Some of these results are doubtful; see the notes after them.", "values": {"formation_energy_eV_per_atom": -0.278, "energy_above_hull_meV_per_atom": 185, "cohesive_energy_eV_per_atom": 4.26, "band_gap_eV": 0.0, "states_at_fermi_level_per_eV_per_atom": 0.56, "unenhanced_sommerfeld_coefficient_mJ_per_K2_per_mol_of_atoms": 1.33, "density_g_per_cm3": 6.52, "volume_Å3_per_atom": 27.56, "magnetic_order": "antiferromagnetic", "kind_of_order_is_decided_in_this_method": false, "net_moment_μB_per_formula_unit": 0.0, "formation_energy_with_spin_orbit_eV_per_atom": -0.277, "band_gap_with_spin_orbit_eV": 0.0, "states_at_fermi_level_with_spin_orbit_per_eV_per_atom": 0.57, "dimensions_of_bonding": 3, "is_polar": false, "nearest_neighbours_Å": {"La–Fe": 2.52, "Y–Fe": 2.72, "Y–Sn": 3.56}, "neighbours": {"La": "2 Fe at 2.52 Å (180° apart), 4 La at 3.56 Å, 4 Y at 3.70 Å and 4 Sn at 3.70 Å", "Y": "2 Fe at 2.72 Å (180° apart), 4 Sn at 3.56 Å and 8 La at 3.70 Å", "Fe": "4 La at 2.52 Å and 2 Y at 2.72 Å", "Sn": "4 Y at 3.56 Å and 8 La at 3.70 Å [cuboctahedron]"}, "lowest_mixture_of_other_formulas": [{"formula": "LaYSn", "space_group": "I4/mmm", "share_of_atoms": 0.6, "formation_energy_eV_per_atom": -0.771, "structure_is_from": "Alexandria"}, {"formula": "Fe", "share_of_atoms": 0.2}, {"formula": "La", "share_of_atoms": 0.2}], "energy_above_that_mixture_meV_per_atom": 185}, "structure": {"cell": {"a": 5.037, "c": 5.433}, "sites": [["La", "2e", 0, 0.5, 0.5], ["Y", "1a", 0, 0, 0], ["Fe", "1b", 0, 0, 0.5], ["Sn", "1c", 0.5, 0.5, 0]], "relaxed_in": "r²SCAN", "before_relaxation": {"source": "a calculated one from the Alexandria database", "space_group": "P4/mmm", "cell": {"a": 5.064, "c": 5.439}, "sites": [["La", "2e", 0, 0.5, 0.5], ["Y", "1a", 0, 0, 0], ["Fe", "1b", 0, 0, 0.5], ["Sn", "1c", 0.5, 0.5, 0]]}}, "notes_on_the_results": {"notes": ["The formation energy is relative to double hcp La, hcp Y (ferromagnetic in r²SCAN, unlike the real metal; the moments lower that metal by about 40 meV per Y atom), ferromagnetic bcc Fe and grey Sn.", "The magnetic order is undecided, since the lowest states are too close to rank with confidence. DFT often gives a metal weak moments that the real one lacks, so this one's may not be real."]}, "run_times": {"relaxation_and_ground_state": ["The learned potential PET-OMat, first guess at the structure, which DFT may not use (5 atoms): 9 s on 4 vCPUs (AMD EPYC).", "r²SCAN single point, 7 runs: from 10 s (5 atoms, 320 k-points, light settings) to 48 s (10 atoms, 144 k-points, spin-polarised, light settings) on 4 vCPUs (Intel Xeon), summing to 2.7 min.", "r²SCAN single point (10 atoms, 7×7×7 k-mesh, spin-polarised): 51 s on 16 vCPUs (Intel Xeon).", "r²SCAN relaxation, 3 runs (5 atoms): from 18 s (288 k-points, 5 steps) to 56 s (250 k-points, spin-polarised, 8 steps) on 4 vCPUs (Intel Xeon), summing to 2.2 min.", "r²SCAN relaxation, 3 runs (10 atoms, spin-polarised): from 34 s (5×5×5 k-mesh, 8 steps) to 46 s (144 k-points, 5 steps) on 16 vCPUs (Intel Xeon), summing to 2.0 min.", "r²SCAN single point (10 atoms, 144 k-points, spin-polarised, light settings): 1.9 min on 4 vCPUs (Intel Xeon).", "r²SCAN single point with band energies (10 atoms, 7×7×7 k-mesh, bands at 94 k-points, spin-polarised): 72 s on 16 vCPUs (Intel Xeon).", "r²SCAN single point with density of states, 2 runs (10 atoms, 75 k-points, 600-point k-mesh for the density of states, spin-polarised): 23 to 25 s each on 16 vCPUs (Intel Xeon).", "r²SCAN+SOC single point with density of states (10 atoms, 75 k-points, 600-point k-mesh for the density of states): 55 s on 16 vCPUs (Intel Xeon).", "Together these used 2.0 vCPU-hours."]}}